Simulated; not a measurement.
{"formula": "RbCeScCl6", "space_group": "C2/c", "property": "Bader charges", "method": {"name": "r²SCAN+U (U = 1 eV on Ce), with Bader's analysis of the density", "program": "our DFT code", "known_error": "In our tests on over 100 crystals, our DFT code's and VASP's mean charges of an element differed by 0.01 e in the median, and by about 0.3 e at most, in perchlorates, where our DFT code's match a calculation with all the electrons."}, "notes": ["A Bader charge is not an oxidation state: in a salt it's usually smaller, and in an alloy it also counts how the atoms share the space.", "Our own script averages the atoms' charges, and gives any maximum of the density on a bond between two like atoms of a non-metal or metalloid to those atoms.", "The remaining notes are on the crystal's structure and ground state.", "r²SCAN+U can choose the wrong magnetic order, or give one to a crystal that really has none."], "caution": "The crystal's structure or ground state is in some doubt; see the notes after the results.", "structure": {"cell": {"a": 7.009, "b": 11.898, "c": 14.617, "beta": 91.11}, "sites": [["Rb", "4a", 0, 0, 0], ["Ce", "4e", 0, 0.3456, 0.25], ["Sc", "4e", 0, 0.6589, 0.25], ["Cl", "8f", 0.1304, 0.4836, 0.6368], ["Cl", "8f", 0.1587, 0.186, 0.6493], ["Cl", "8f", 0.1959, 0.1742, 0.1513]], "relaxed_in": "r²SCAN+U (U = 1 eV on Ce)", "starting_structure": "a calculated one from the Alexandria database"}, "values": {"mean_charges_e": {"Rb": 0.9, "Ce": 1.96, "Sc": 1.77, "Cl": -0.77}, "mean_basin_volumes_Å3": {"Rb": 29.4, "Ce": 21.5, "Sc": 11.2, "Cl": 35.3}}, "ground_state": {"method": "r²SCAN+U", "program": "our DFT code", "energy_above_hull_meV_per_atom": 42, "magnetic_order": "ferromagnetic", "kind_of_order_is_decided_in_this_method": false}, "notes_on_the_results": {"notes": ["The basins leave out 10% of the cell, where the density is under 0.001 electrons per bohr³.", "The remaining notes are on the crystal's structure and ground state.", "The crystal's relaxation began in space group P-31c with 18 atoms in the primitive cell, and didn't keep that symmetry.", "The magnetic order is undecided, since the lowest states are too close to rank with confidence.", "The gap depends on the order: in r²SCAN+U and on the same k-points, another state, with opposed spins and no net moment, has a gap that is 0.10 eV wider.", "The crystal has moments on Sc, which has no U, and in our tests on such compounds the gap in r²SCAN+U was typically a third of HSE06's."]}, "run_times": {"this_property": ["Our DFT code, r²SCAN+U single point with Bader charges (18 atoms, 80 k-points, spin-polarised): 1.9 min on 16 vCPUs (Intel Xeon)."]}}